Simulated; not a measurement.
{"film": "amorphous MgSiO₃", "guest": "W", "method": "Plane-wave PAW DFT in our DFT code, at Γ, in fixed periodic cells with one added atom of the guest. Many starts were proposed by a learned potential, and r²SCAN found every structure here, with a cutoff of 330 eV, coarse grids and a held total spin. Energies are single points at those structures, with a free spin and the program's search for lower electronic states, in r²SCAN, r²SCAN+rVV10 and PBEsol at 570 eV, and in HSE06 and DD-PBE0 at 510 eV. (The cutoffs are smooth, and the program's warnings quote their upper ends, 10% higher.) Another method may prefer another site, spin or path than r²SCAN's. DD-PBE0 is PBE0 with 1/ε∞ of exact exchange, here 0.4. A full shell with a wide gap was tested for a magnetic state only in r²SCAN. There is no spin–orbit coupling, and no thermal or zero-point term. A cell's highest filled and lowest empty Kohn–Sham levels are given where they lie at the guest, shifted for its images, which can put them outside the gap.", "cells": "The film is modelled by 5 periodic cells, with no surface, which were chosen from 8 for a low energy and a wide gap. They were quenched from the melt, with springs to keep hot anions from pairing: 5 by the learned potential NEP89, under 1 GPa, at a median of about 9 K/ps. The learned potential PET-MAD-S 1.6 then annealed each briefly and kept whichever of 210 or more local disturbances lowered it, and r²SCAN+rVV10 relaxed it to zero stress. This record uses 2 of them.", "check_against_measurements": "We found no measured energy of solution or charge level to check these against. Ten ions' bonds in silica, two silicate glasses and As₂Se₃ were a mean of 3.7% from those in X-ray absorption, and mostly too long, which missed our mark of 3%. The measured ions have compensating charges nearby, which these lack, and six are in a glass of another composition.", "known_errors": "Cells scatter by a median 0.14 eV, and in 10 trials another seed's first search moved the stablest energy by a mean of 0.15 eV (each about 6% of a typical one), and at worst by 0.65 eV. In cells four times as large, 9 energies at charge +1 moved by a mean of 0.02 eV (about 1%), 16 at +2 by 0.10 eV (2%), and 10 at higher charges by 0.25 eV (5%), and at worst by 0.53 eV. About a tenth of charged sites have a potential that is centred away from the guest, and can be further off. VASP's r²SCAN, at the same structures, differed from 21 energies of solution by a mean of 0.04 eV (1.5%). A search twice as hard found a site over 0.1 eV lower for 16 of 81 charges, and ended that much higher for 3. Real films have rarer and deeper sites, and other defects, than a few small cells do, and their density may differ.", "film_alone": {"atoms_in_a_cell": {"Mg": 22, "O": 66, "Si": 22}, "density_g_per_cm3": 2.81, "r²SCAN_permittivity_at_Γ_as_a_median_of_three_cells": {"static": 7.14, "optical": 2.53}, "gap_at_Γ_eV": {"r²SCAN": 4.49, "r²SCAN+rVV10": 4.39, "PBEsol": 3.8, "HSE06": 5.57, "DD-PBE0": 7.84}}, "definitions": "An energy of solution is that of moving one atom from its own crystal (bcc W, relaxed in each semilocal method on a dense mesh), or from the vacuum, to the lowest site found in a cell. Any electrons go to or from the middle of that method's gap. A real contact sets another Fermi level, and each eV higher adds the charge × 1 eV, so a negative energy needn't mean that the metal dissolves. A charge is the whole cell's, and needn't be the guest's oxidation state. Its images are corrected by Kumagai and Oba's scheme. Charges from 0 to +4 were tried. A learned potential relaxed over 100 starts in a cell, in its voids and its bonds, and at each charge r²SCAN relaxed the lowest few and some others. In cell 1 r²SCAN also started from low sites found there for Au, Ir and Mn. In cell 2 r²SCAN also started from low sites found there for Ru, Mg and Mn. The guest replaces no atom, so a slow reaction with the film could end lower. A charge has values only if r²SCAN leaves no loose electron, hole or spin in the film in at least half of the cells, though the film's own bonds may take up or give a pair of electrons. A level under 0 or over the gap lies in a band. Two of the film's atoms count as bonded up to 0.33 Å over their covalent radii's sum, unless both are Si, Ge, B or P and they share two or more N, O or C neighbours. A bond is listed as broken or made only if their distance also changes by over 0.5 Å, and a metal's contacts with metals, Si or Ge aren't listed.", "stablest_charge_at_mid-gap": {"r²SCAN": "+2", "r²SCAN+rVV10": "+3", "PBEsol": "+4", "HSE06": "+4", "DD-PBE0": "+4"}, "its_mean_energy_of_solution_eV": {"from_its_crystal": {"r²SCAN+rVV10": 4.01, "PBEsol": 4.07}, "from_the_free_atom": {"r²SCAN+rVV10": -4.34, "PBEsol": -5.08, "HSE06": -4.63, "DD-PBE0": -5.45}}, "references'_moments_μB": {"the_free_atom": 6.0}, "mean_charge_levels_over_the_valence_edge_eV": {"r²SCAN": {"+4/+3": 2.19, "+2/+1": 2.73, "+1/0": 2.86}, "r²SCAN+rVV10": {"+4/+3": 2.19, "+3/+2": 2.21, "+2/+1": 2.7, "+1/0": 2.88}, "PBEsol": {"+4/+2": 1.99, "+2/+1": 2.31, "+1/0": 2.39}, "HSE06": {"+4/+3": 2.98, "+3/+2": 3.15, "+2/+1": 3.71, "+1/0": 3.74}, "DD-PBE0": {"+4/+3": 4.22, "+3/+2": 4.67, "+2/+1": 5.11, "+1/0": 5.37}}, "methods_agree_on": {"the_stablest_charge": false, "the_sign_from_its_crystal": true, "the_sign_from_the_free_atom": true}, "by_charge": {"0": {"mean_from_its_crystal_eV": {"r²SCAN": 5.27, "r²SCAN+rVV10": 5.21, "PBEsol": 5.16}, "mean_from_the_free_atom_eV": {"r²SCAN": -2.66, "r²SCAN+rVV10": -3.14, "PBEsol": -3.98, "HSE06": -2.21, "DD-PBE0": -1.75}, "r²SCAN_lowest_sites": {"cell 1": {"from_its_crystal_eV": 5.27, "film's_bonds_changed": {"broken": {"Mg–O": 6, "Si–O": 2}, "made": {"Mg–O": 5}}, "neighbours_Å": "O 1.88, O 2.07, O 2.34, O 2.35, Si 2.45, Si 2.46, O 2.49", "guest's_Bader_charge_e": 1.43, "cell's_moment_μB": 2.0, "guest's_Hirshfeld_moment_μB": 1.39, "highest_filled_level": {"over_the_film's_valence_edge_eV": 2.67, "share_on_the_guest": 0.58}, "lowest_empty_level": {"over_the_film's_valence_edge_eV": 4.05, "share_on_the_guest": 0.5}, "atoms_within_3.6_Å_of_the_guest_xyz": "O -1.80 -0.50 0.23; O 1.29 1.58 0.37; O 2.14 -0.94 0.07; O -0.69 0.90 2.05; Si 0.48 -1.11 -2.13; Si -0.71 1.53 -1.80; O 0.27 -2.26 1.01; Si 1.48 -2.43 -0.06; Si 0.48 2.97 0.29; Mg -2.20 -0.39 2.12; O -0.63 2.95 -0.89; Mg 2.90 0.67 1.24; Mg -2.99 -0.48 -1.25; O -2.21 1.10 -2.17; O 1.11 -2.65 -1.63; O 1.82 -0.45 -2.80; O 1.86 -0.28 2.82"}, "cell 2": {"film's_bonds_changed": {"broken": {"Mg–O": 10, "Si–O": 2}, "made": {"Mg–O": 10}}, "neighbours_Å": "O 1.70, O 2.08, Si 2.50, Si 2.50, O 2.65", "guest's_Bader_charge_e": 1.19, "cell's_moment_μB": 0, "highest_filled_level": {"over_the_film's_valence_edge_eV": 1.78, "share_on_the_guest": 0.59}, "lowest_empty_level": {"over_the_film's_valence_edge_eV": 3.97, "share_on_the_guest": 0.6}, "atoms_within_3.6_Å_of_the_guest_xyz": "O -0.98 -0.82 1.12; O 1.59 -1.18 -0.66; Si -2.08 0.36 -1.33; Si -0.66 2.38 0.41; O 0.86 1.08 -2.27; Mg 0.71 -0.95 -2.48; O 2.68 0.96 1.01; O 0.79 2.89 1.17; O -2.83 -1.20 -1.16; O -1.15 -3.15 -0.23; Si -1.78 -2.47 -1.52; O -1.82 0.47 -2.95; Si 2.94 -1.91 -0.10; Si 2.03 2.11 1.98"}}}, "+1": {"mean_from_its_crystal_eV": {"r²SCAN+rVV10": 4.53}, "mean_from_the_free_atom_eV": {"r²SCAN+rVV10": -3.83, "PBEsol": -4.48, "HSE06": -3.16, "DD-PBE0": -3.2}, "r²SCAN_lowest_sites": {"cell 1": {"charge_correction_in_that_eV": 0.27, "film's_bonds_changed": {"broken": {"Mg–O": 6, "Si–O": 1}, "made": {"Mg–O": 6}}, "neighbours_Å": "O 1.83, O 2.05, O 2.09, O 2.32, Si 2.38", "guest's_Bader_charge_e": 1.48, "cell's_moment_μB": 1.0, "guest's_Hirshfeld_moment_μB": 0.7, "highest_filled_level": {"over_the_film's_valence_edge_eV": 2.27, "share_on_the_guest": 0.56}, "lowest_empty_level": {"over_the_film's_valence_edge_eV": 3.84, "share_on_the_guest": 0.45}, "atoms_within_3.6_Å_of_the_guest_xyz": "O -1.76 -0.25 -0.46; O 1.33 1.53 0.32; O 0.39 -1.85 0.90; O -1.08 0.98 1.80; Si 0.73 -0.82 -2.11; Si 1.66 -2.16 -0.19; Mg -2.69 -0.22 1.26; O -0.47 2.84 -0.98; Si 0.63 2.97 0.20; O 2.86 -1.11 0.10; Mg -2.20 -0.33 -2.38; O 1.35 -2.43 -1.79; Si -0.84 -2.86 1.46; O 1.90 -0.17 2.75; Mg 3.05 0.81 1.27; O -1.90 -1.88 2.13; O 2.01 -0.11 -2.81; O -0.42 -1.22 -3.30"}, "cell 2": {"charge_correction_in_that_eV": 0.07, "film's_bonds_changed": {"broken": {"Mg–O": 10, "Si–O": 1}, "made": {"Mg–O": 13}}, "neighbours_Å": "O 2.01, O 2.04, O 2.13, O 2.18, Si 2.49, O 2.77", "guest's_Bader_charge_e": 1.57, "cell's_moment_μB": 3.0, "guest's_Hirshfeld_moment_μB": 2.24, "highest_filled_level": {"over_the_film's_valence_edge_eV": 2.15, "share_on_the_guest": 0.65}}}}, "+2": {"mean_from_its_crystal_eV": {"r²SCAN+rVV10": 4.03, "PBEsol": 4.26}, "mean_from_the_free_atom_eV": {"r²SCAN+rVV10": -4.33, "PBEsol": -4.89, "HSE06": -4.08, "DD-PBE0": -4.4}, "r²SCAN_lowest_sites": {"cell 1": {"charge_correction_in_that_eV": 0.97, "film's_bonds_changed": {"broken": {"Mg–O": 6, "Si–O": 1}, "made": {"Mg–O": 5}}, "neighbours_Å": "O 1.78, O 2.01, O 2.14, O 2.29, O 2.33, Si 2.44", "guest's_Bader_charge_e": 1.87, "cell's_moment_μB": 0.0, "guest's_Hirshfeld_moment_μB": 0.01, "highest_filled_level": {"over_the_film's_valence_edge_eV": 1.18, "share_on_the_guest": 0.62}, "lowest_empty_level": {"over_the_film's_valence_edge_eV": 2.74, "share_on_the_guest": 0.62}, "atoms_within_3.6_Å_of_the_guest_xyz": "O -1.70 -0.14 -0.52; O 1.18 1.60 0.28; O 0.20 -1.98 0.77; O 2.15 -0.78 -0.11; O -1.13 0.96 1.80; Si 0.52 -0.85 -2.23; Si 1.44 -2.24 -0.30; Mg -2.72 -0.19 1.27; Si 0.44 3.03 0.16; O -0.65 2.91 -1.01; O 1.70 -0.17 2.66; Mg 2.92 0.81 1.20; O 1.11 -2.45 -1.88; O 1.80 -0.14 -2.89; Si -1.03 -2.94 1.40; O -2.04 -1.89 2.08; Mg -2.52 -0.25 -2.38"}, "cell 2": {"charge_correction_in_that_eV": 0.85, "film's_bonds_changed": {"broken": {"Mg–O": 18}, "made": {"Mg–O": 15}}, "neighbours_Å": "O 2.11, O 2.13, O 2.19, O 2.20, O 2.39", "guest's_Bader_charge_e": 1.4, "cell's_moment_μB": 4.0, "guest's_Hirshfeld_moment_μB": 3.06, "highest_filled_level": {"over_the_film's_valence_edge_eV": 1.92, "share_on_the_guest": 0.61}, "atoms_within_3.6_Å_of_the_guest_xyz": "O 0.98 1.78 -0.56; O -0.19 -1.12 -1.80; O -0.51 -1.97 0.80; O 0.32 1.20 1.81; O 1.88 -1.09 0.98; Si 0.99 -2.33 1.45; Si 0.39 -0.15 -2.98; Mg -0.29 2.95 0.60; O -1.89 0.11 2.43; Mg 2.35 0.57 1.93; O 1.93 0.33 -2.53; Mg 0.11 -3.00 -1.18; Si 1.98 1.81 -1.81; Si -0.63 0.95 3.11; O -2.28 2.35 0.85; Si -2.96 1.01 1.45; O -3.47 -0.05 0.35"}}}, "+3": {"mean_from_its_crystal_eV": {"r²SCAN": 4.18, "r²SCAN+rVV10": 4.01, "PBEsol": 4.39}, "mean_from_the_free_atom_eV": {"r²SCAN": -3.74, "r²SCAN+rVV10": -4.34, "PBEsol": -4.76, "HSE06": -4.44, "DD-PBE0": -5.15}, "r²SCAN_lowest_sites": {"cell 1": {"from_its_crystal_eV": 4.57, "charge_correction_in_that_eV": 2.16, "film's_bonds_changed": {"broken": {"Mg–O": 7}, "made": {"Mg–O": 6}}, "neighbours_Å": "O 2.04, O 2.12, O 2.13, O 2.13, O 2.14, O 2.20", "guest's_Bader_charge_e": 1.98, "cell's_moment_μB": 3.0, "guest's_Hirshfeld_moment_μB": 2.31, "highest_filled_level": {"over_the_film's_valence_edge_eV": 0.98, "share_on_the_guest": 0.66}, "atoms_within_3.6_Å_of_the_guest_xyz": "O 0.99 1.74 -0.43; O -1.62 1.13 0.77; O -0.20 -2.12 0.09; O -0.96 -0.18 -1.89; O 1.76 -0.93 -0.78; O 1.27 -0.11 1.80; Si 1.01 -2.37 -0.99; Mg 2.73 0.96 0.41; Mg -0.21 0.42 3.11; Si 0.13 3.08 -0.67; Si -0.07 -0.88 -3.06; Si -1.55 2.55 1.63; O -2.50 -1.91 1.33; Si -1.50 -2.98 0.70; Mg -3.27 -0.01 1.19; O 0.48 -2.38 -2.52; Si 2.52 -1.13 2.20"}, "cell 2": {"from_its_crystal_eV": 3.79, "charge_correction_in_that_eV": 2.01, "film's_bonds_changed": {"broken": {"Mg–O": 18}, "made": {"Mg–O": 15}}, "neighbours_Å": "O 2.04, O 2.04, O 2.05, O 2.17, O 2.17", "guest's_Bader_charge_e": 1.92, "cell's_moment_μB": 3.0, "guest's_Hirshfeld_moment_μB": 2.37, "highest_filled_level": {"over_the_film's_valence_edge_eV": 0.42, "share_on_the_guest": 0.67}, "lowest_empty_level": {"over_the_film's_valence_edge_eV": 2.67, "share_on_the_guest": 0.36}, "atoms_within_3.6_Å_of_the_guest_xyz": "O 1.51 -0.91 1.02; O 0.57 1.81 -0.77; O -0.43 -0.88 -1.80; O -0.71 -1.91 0.74; O 0.17 1.32 1.72; Si 0.75 -2.29 1.45; Mg 2.19 0.72 1.98; Si 0.16 -0.01 -3.07; O -2.04 0.21 2.31; Mg -0.14 -2.88 -1.25; O 1.71 0.43 -2.63; Mg -0.49 3.10 0.50; Si 1.73 1.91 -1.91; Si -0.80 1.05 3.02; O -2.41 2.39 0.65; Si -3.12 1.11 1.33"}}}, "+4": {"mean_from_its_crystal_eV": {"r²SCAN": 4.24, "r²SCAN+rVV10": 4.01, "PBEsol": 4.07}, "mean_from_the_free_atom_eV": {"r²SCAN": -3.68, "r²SCAN+rVV10": -4.34, "PBEsol": -5.08, "HSE06": -4.63, "DD-PBE0": -5.45}, "r²SCAN_lowest_sites": {"cell 1": {"from_its_crystal_eV": 4.94, "charge_correction_in_that_eV": 3.41, "film's_bonds_changed": {"broken": {"Mg–O": 8}, "made": {"Mg–O": 5}}, "neighbours_Å": "O 1.99, O 2.06, O 2.10, O 2.10, O 2.12, O 2.14, O 2.29", "guest's_Bader_charge_e": 2.43, "cell's_moment_μB": 2.0, "guest's_Hirshfeld_moment_μB": 1.52, "highest_filled_level": {"over_the_film's_valence_edge_eV": 0.13, "share_on_the_guest": 0.63}, "lowest_empty_level": {"over_the_film's_valence_edge_eV": 2.19, "share_on_the_guest": 0.64}}, "cell 2": {"from_its_crystal_eV": 3.55, "charge_correction_in_that_eV": 3.14, "film's_bonds_changed": {"broken": {"Mg–O": 17}, "made": {"Mg–O": 14}}, "neighbours_Å": "O 1.92, O 2.03, O 2.08, O 2.11, O 2.13, O 2.13", "guest's_Bader_charge_e": 2.44, "cell's_moment_μB": 2.0, "guest's_Hirshfeld_moment_μB": 1.58, "highest_filled_level": {"over_the_film's_valence_edge_eV": 0.37, "share_on_the_guest": 0.64}, "lowest_empty_level": {"over_the_film's_valence_edge_eV": 1.67, "share_on_the_guest": 0.62}, "atoms_within_3.6_Å_of_the_guest_xyz": "O -0.34 -0.76 -1.73; O 1.64 -0.98 0.68; O -0.61 -1.79 0.87; O 0.83 1.76 -0.80; O -1.52 1.47 0.17; O 0.39 1.06 1.81; Si 0.88 -2.34 1.27; O -1.95 0.10 2.38; Mg -0.13 3.04 0.44; Si -2.74 0.89 1.10; Si 0.36 -0.14 -3.07; Mg 2.45 0.58 1.82; Si -0.61 0.84 3.07; Si 1.95 1.77 -1.97; O 1.92 0.29 -2.66; O -3.53 -0.19 0.19"}}}}, "doubts": ["The cells are too small for a higher charge, which may be stabler.", "Some of these results are doubtful; see the notes after them."], "notes_on_the_results": {"doubts": ["At charge 0 in cell 2, the film ends 0.31 eV lower in r²SCAN once the guest is taken out again, and that gain isn't counted.", "At charge 0, the cells' sites rank quite differently in DD-PBE0 than in r²SCAN, so the mean there is probably too high, and its levels unsure.", "At charge +1 in cell 2, the film ends 0.31 eV lower in r²SCAN once the guest is taken out again, and that gain isn't counted.", "At charge +2 in cell 2, the film ends 0.68 eV lower in r²SCAN once the guest is taken out again, and that gain isn't counted.", "At charge +2, the cells' sites rank quite differently in PBEsol and DD-PBE0 than in r²SCAN, so the mean there is probably too high, and its levels unsure.", "At charge +3 in cell 2, the film ends 0.68 eV lower in r²SCAN once the guest is taken out again, and that gain isn't counted.", "At charge +4 in cell 2, the film ends 0.20 eV lower in r²SCAN once the guest is taken out again, and that gain isn't counted."]}, "run_times": ["the guest's starting places, by geometry alone, 2 runs: 9 to 10 s each on 4 vCPUs (AMD EPYC 9755).", "relaxations with a learned potential, and not DFT, 20 runs (111 atoms): 8 to 43 s each on one shared H100.", "relaxations at each charge, in r²SCAN at the searches' cutoff, in our DFT code, 2 runs (111 atoms): 249 to 292 s each on one H100.", "relaxations at each charge, in r²SCAN at the searches' cutoff, in our DFT code, 11 runs (111 atoms): 569 to 2,139 s each on 4 vCPUs (AMD EPYC 9755).", "relaxations of the film with the guest taken out, in r²SCAN at the searches' cutoff, in our DFT code, 4 runs (110 atoms): 112 to 780 s each on 4 vCPUs (AMD EPYC 9755).", "single points in r²SCAN, with the search for lower states, in our DFT code, 4 runs (110 atoms): 50 to 250 s each on 8 vCPUs (AMD EPYC 9755).", "single points in r²SCAN, then r²SCAN+rVV10, then PBEsol, with the search for lower states, in our DFT code, 12 runs (110 to 111 atoms): 44 to 1,017 s each on 8 vCPUs (AMD EPYC, AMD EPYC 9755).", "single points in HSE06, then DD-PBE0, with the search for lower states, in our DFT code, 2 runs (110 atoms): 12 s each on one H200.", "single points in HSE06, then DD-PBE0, with the search for lower states, in our DFT code, 9 runs (111 atoms): 30 to 51 s each on one H100.", "single points in HSE06, then DD-PBE0, with the search for lower states, in our DFT code (111 atoms): 874 s on 16 vCPUs (AMD EPYC 9755).", "the free atom in r²SCAN, in our DFT code (1 atoms): 44 s on 8 vCPUs (AMD EPYC).", "the free atom in r²SCAN+rVV10, in our DFT code (1 atoms): 45 s on 8 vCPUs (AMD EPYC).", "the free atom in PBEsol, in our DFT code (1 atoms): 18 s on 8 vCPUs (AMD EPYC).", "the free atom in HSE06, in our DFT code (1 atoms): 46 s on 8 vCPUs (AMD EPYC).", "the free atom in DD-PBE0, in our DFT code (1 atoms): 83 s on 8 vCPUs (AMD EPYC 9755).", "the guest's own crystal, relaxed in r²SCAN, in our DFT code (1 atoms): 10 s on 8 vCPUs (AMD EPYC).", "the guest's own crystal, relaxed in r²SCAN+rVV10, in our DFT code (1 atoms): 9 s on 8 vCPUs (AMD EPYC).", "the guest's own crystal, relaxed in PBEsol, in our DFT code (1 atoms): 8 s on 8 vCPUs (AMD EPYC)."]}